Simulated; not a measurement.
{"formula": "CaO2", "space_group": "C2/c", "property": "point defect", "of": {"defect": "Cl on O's site"}, "method": {"name": "HSE06 supercell at one k-point, with the atoms held where r²SCAN left them after a search in PBEsol, and corrected for its size", "program": "VASP 6.6.1, with our DFT code for the band gap and the permittivities, and pydefect 0.10.1 for the correction"}, "notes": ["Charges from +1 to −1 were calculated, in a supercell of 72 atoms whose images lie 10.4 Å apart. There, at one mean-value k-point, away from Γ, VASP relaxed ten defect structures with PBEsol, and then, with r²SCAN, the best at each charge that the defect held. A relaxation stops, often at its first step in the second functional, once it is predicted to gain under 4 meV more in the first or 8 meV in the second, and that gain is counted. One that runs out of steps may have up to 50 meV left. The size correction (after Kumagai and Oba) uses a static permittivity of 8.0 to 10.2 by axis.", "Only the nearest neighbours are listed, so longer bonds may be left out.", "The remaining notes are on the crystal's structure and ground state.", "The gap in r²SCAN is typically 20 to 30% too narrow, by our tests."], "caution": "Some of these results are doubtful; see the notes after them.", "values": {"host_band_gap_eV": 5.3, "stable_charges": [1, 0, -1], "transition_levels": [{"charges": "+1/0", "above_valence_band_eV": 1.59, "below_conduction_band_eV": 3.71}, {"charges": "0/-1", "above_valence_band_eV": 2.02, "below_conduction_band_eV": 3.28}]}, "structure": {"cell": {"a": 7.085, "b": 3.557, "c": 6.691, "beta": 118.87}, "sites": [["Ca", "4e", 0, 0.1578, 0.25], ["O", "8f", 0.1662, 0.3433, 0.0197]], "relaxed_in": "r²SCAN", "starting_structure": "a calculated one from the Open Quantum Materials Database"}, "ground_state": {"method": "r²SCAN", "program": "our DFT code", "energy_above_hull_meV_per_atom": 0, "magnetic_order": "none"}, "notes_on_the_results": {"notes": ["VASP then ran HSE06 on three of the defect's structures and on the perfect cell, with the atoms held. Those are the states that were stable in r²SCAN or might become so, and the hybrid hasn't tested any other charge. The valence-band top is the perfect cell's highest level, moved by r²SCAN's step from its k-point to the true top, and the gap of 5.3 eV is HSE06's by our DFT code.", "As the Fermi level rises through the gap, the defect's charge goes from +1 to 0, then −1. (+1/0) lies 1.59 eV above the valence-band top and 3.71 eV below the conduction-band bottom. (0/−1) lies 2.02 eV above the valence-band top and 3.28 eV below the conduction-band bottom.", "Counting from the valence-band top, the study from r²SCAN's energies, in the same gap, has (+1/0) at 1.41 eV; (0/−1) at 1.88 eV.", "At a charge of +1, it has 1 O at 1.67 Å, where O had 1 O at 1.49 Å. At a charge of 0, with one unpaired electron and 74% of the atoms' spin on one O, it has 2 O at 2.28 to 2.55 Å and 4 Ca at 2.55 to 2.72 Å, where O had 2 O at 1.49 to 2.50 Å and 4 Ca at 2.39 to 2.44 Å, and one O atom has moved 0.7 Å away from the defect's site. At a charge of −1, it has 2 O at 2.39 to 2.44 Å and 4 Ca at 2.49 to 2.65 Å, where O had 2 O at 1.49 to 2.50 Å and 4 Ca at 2.39 to 2.44 Å, and lies 0.4 Å off the site.", "At a charge of −1, HSE06 leaves a force of 1.7 eV/Å, net of any in the perfect cell, on an atom, so that state might gain up to some tenths of an eV by relaxing.", "HSE06 often makes so wide a gap too narrow, by a few tenths of an eV or, in the widest, by over 2 eV, so levels may lie further from one edge or both than is given, and one just inside the true gap may be missed."], "on_the_method": {"known_error": "Twenty donors' levels were 0.13 eV from measured ones on average, but the eight deeper than 0.1 eV were 0.3 off and the worst 1.2."}}, "run_times": {"this_property": ["Our DFT code, r²SCAN single point (6 atoms, 144 k-points): 5 s on 4 vCPUs (AMD EPYC).", "Our DFT code, HSE06 single point with band energies (6 atoms, 81 k-points, bands at 5 k-points): 21 s on 16 vCPUs (AMD EPYC).", "Our DFT code, r²SCAN single point with band energies (6 atoms, 256 k-points, bands at 4 k-points): 7 s on 4 vCPUs (AMD EPYC).", "Our DFT code, r²SCAN DFPT Γ-point phonons, permittivity and Born charges with their ground state (6 atoms, 144 k-points, further k-points of its own for the field's response): 11 s on 16 vCPUs (AMD EPYC).", "pydefect, finite-size charge corrections, 11 runs: 2 to 3 s each on 4 vCPUs (AMD EPYC), summing to 24 s.", "Its runs, timed or not, include those on the perfect crystal, and the semilocal search for the defect's structures."]}}